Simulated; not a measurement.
{"formula": "Mn2ScInO6", "space_group": "R3", "property": "band gap", "method": {"name": "HSE06, without phonons or spin–orbit coupling", "program": "dft", "known_error": "In our tests on 44 magnetic insulators of 3d metals, HSE06 missed the measured gap, mostly an edge of absorption, by 0.7 eV on average, and was usually too wide."}, "notes": ["The least direct gap is taken within one spin.", "HSE06's band edges were sought on its k-mesh, at points where the ground state's bands lie at or near their edges, and where its own levels pointed to a narrower gap. So a place that symmetry doesn't fix is usually taken from those bands, and is only rough.", "HSE06 with spin–orbit coupling isn't set up here for magnets.", "Spin–orbit coupling, which is left out, may change this gap.", "Coordinates of k are in the reciprocal axes of the conventional cell.", "The remaining notes are on the crystal's structure and ground state.", "r²SCAN+U can choose the wrong magnetic order, or give one to a crystal that really has none."], "structure": {"cell": {"a": 5.246, "c": 14.067}, "sites": [["Mn", "3a", 0, 0, 0], ["Mn", "3a", 0, 0, 0.4871], ["Sc", "3a", 0, 0, 0.6983], ["In", "3a", 0, 0, 0.2081], ["O", "9b", 0.0086, 0.2935, 0.0876], ["O", "9b", 0.0046, 0.6251, 0.2627]], "relaxed_in": "r²SCAN+U (U = 1.7 eV on Mn)", "starting_structure": "a calculated one from the Alexandria database"}, "values": {"band_gap_eV": 1.52, "gap_type": "indirect", "valence_top_at": "zone-boundary point k = (0.5, 0, 0.5)", "conduction_bottom_at": "near k = (0.38, −0.29, 0.89)", "least_direct_gap_eV": 1.69, "least_direct_gap_at": "zone-boundary point k = (0.5, 0, 0.5)", "band_gap_with_spin_orbit_eV": null, "sizes_of_the_largest_moments_within_atomic_spheres_μB": {"Mn": 4.07}}, "ground_state": {"method": "r²SCAN+U", "program": "dft", "energy_above_hull_meV_per_atom": 59, "band_gap_eV": 0.74, "magnetic_order": "ferromagnetic"}, "notes_on_the_results": {"notes": ["Both edges belong to the majority spin."]}, "run_times": {"this_property": ["HSE06 single point with band energies (10 atoms, 4×4×4 k-mesh, bands at 3 k-points, spin-polarised): 28 s on 16 vCPUs (AMD EPYC)."]}}